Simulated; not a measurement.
{"property": "XPS core-level shifts at a defect", "host": "β-Ga₂O₃", "formula": "Ga2O3", "space_group": "C2/m", "defect": "Hf on a site of Ga next to N on a site of O", "symbol": "Hf_Ga–N_O(0)", "charge": 0, "series": ["Core-level shifts of N in β-Ga₂O₃", "Core-level shifts of Hf in β-Ga₂O₃", "Core-level shifts of the host's atoms around a guest on a site of Ga next to N on a site of O in β-Ga₂O₃"], "method": "Every value is calculated by DFT, and not measured, in the plane-wave PAW program VASP 6.6.1. The cell has 170 sites, on a lattice from r²SCAN in our DFT code, with one mean-value k-point, a cutoff of 410 eV, a finer grid for the density than usual and the PAW files Ga_d_GW, Hf_sv_GW, N and O. The start is the lowest state of this charge in an earlier search of many sites, shapes and spins, in r²SCAN and HSE06. Its relaxation is in the meta-GGA r²SCAN, as a closed shell. That state's bonds, charges and core levels are used to choose at most three atoms, within 5.5 Å of the defect. On that structure, r²SCAN, the screened hybrid HSE06 and the GGA PBEsol give each one's binding energy as the difference of two total energies (ΔSCF), without and with a whole core hole. Its electron leaves the cell, the valence electrons relax, and the atoms and the other core electrons are held. The hole has no spin, and there is no spin–orbit coupling. Such an energy holds a constant of the PAW file, so only its shift is given, from a reference in the same supercell. Our own code aligns each cell with the perfect one by its far atoms' core levels, and takes out the potential of a charged defect's images, as Kumagai and Oba's point charges (Phys. Rev. B 89, 195205) in the crystal's calculated static permittivity. Bader charges are from critic2, with the smooth valence density summed in the whole density's basins, so they can differ from all-electron ones. The warm-ups start from neutral atoms' density, which in a charged cell draws a harmless warning from VASP's mixer (BRMIX).", "definitions": "A positive shift is to a higher binding energy. It's that between two peaks of one sample, with one Fermi level, in the limit of few defects. A defect that moves the Fermi level also moves all the peaks together, which isn't counted. A charged defect's own potential is counted, with no screening by free carriers or by a nearby defect of the other sign. The initial-state part is from the Kohn–Sham core level in the ground state, and the screening part is the rest, which is negative where the electrons screen the hole better than at the reference. The final state is the one that an SCF with a closed shell reached, and there are no satellites, widths or intensities. Few atoms lie beside a dilute defect, so a shift doesn't show that its peak could be seen. A small v is a vacancy.", "lab_check": "This method missed its lab check, whose mark was a mean miss of 25%. On 36 shifts of a host's atom with one or two known bonds changed, r²SCAN's mean miss was 0.63 eV, or 56% of the measured shifts' mean size (59% in HSE06 and 52% in PBEsol). Of the 34 that were measured at 0.3 eV or more, it gave 33 the right sign and 1 almost no shift, but it gave the smaller shift of Si–H in silicon the wrong sign. All are lines of O, C, Si, Ge or As, so no metal's line was checked, and none was measured at a lone defect in a bulk crystal. They are of the same bond at a surface, at an interface or in a film, where its strain, screening and charge differ. Our shift was too large in 13 of the 14 where our defect was charged (mostly O–H), and too small in 15 of the 22 where it was neutral. On 6 shifts between two forms of a guest, mostly in heavily doped or implanted samples, r²SCAN's mean miss was 2.55 eV (89%), with every sign right. Most of that miss is from two shifts in SiO₂ between forms of opposite charge, which it made about 2.5 times too large.", "known_error": "In our tests in r²SCAN, a cell about twice as large moved 35 shifts at 16 charged defects by a mean 0.02 eV (1.5% of their mean size) and at most 0.08, and 12 shifts at 6 neutral ones by a mean 0.04 eV (6%) and at most 0.15, at a deep defect in silicon. A cutoff of 600 eV with harder PAW files for the light elements moved 20 shifts by a mean 0.01 eV (0.7%). Like atoms' core levels in the perfect cells differ by up to 0.04 eV, and mostly by under 0.01, so a shift of under 0.1 eV means little. Searching 61 defects again, with three times the random moves, found a lower state at 7 of their 183 stable charges (4%).", "notes": ["In our tests on a few gas molecules, this PAW file for Hf, with its frozen core, made Hf 4f shifts from the HfO₂ molecule's line about 0.3 eV (19%) larger than all-electron ΔSCF's in PySCF."], "lines": [{"line": "N 1s", "atom": "N1", "which": "the defect's own N", "neighbours_in_r²SCAN": "3 Ga at 1.86 to 2.00 Å and 1 Hf at 2.10 Å", "Bader_charge_in_r²SCAN_e": -1.64, "against": "the line of N_O(-1) in the same crystal", "shift_eV": {"r²SCAN": 0.41, "HSE06": 0.43, "PBEsol": 0.36}, "agreement_between_methods": "The three methods agree on the sign. They span 0.07 eV, or 18% of their mean size.", "parts_in_r²SCAN_eV": {"initial_state": 0.37, "screening": 0.04}, "alignment_and_images_included_in_r²SCAN_eV": 0.37, "reference_sites_in_r²SCAN": [{"neighbours": "4 Ga at 1.85 to 1.97 Å", "Bader_charge_e": -1.59}]}, {"line": "Hf 4f", "atom": "Hf2", "which": "the defect's own Hf", "neighbours_in_r²SCAN": "5 O at 2.01 to 2.19 Å and 1 N at 2.10 Å", "Bader_charge_in_r²SCAN_e": 2.61, "against": "the line of Hf_Ga(+1) in the same crystal", "shift_eV": {"r²SCAN": -0.84, "HSE06": -0.86, "PBEsol": -0.79}, "agreement_between_methods": "The three methods agree on the sign. They span 0.07 eV, or 8% of their mean size.", "parts_in_r²SCAN_eV": {"initial_state": -0.76, "screening": -0.08}, "alignment_and_images_included_in_r²SCAN_eV": -0.3, "reference_sites_in_r²SCAN": [{"neighbours": "6 O at 2.01 to 2.15 Å", "Bader_charge_e": 2.65}]}, {"line": "Ga 2p", "atom": "Ga4", "which": "the Ga whose bonds the defect changes most, or one of several such, which is on or near a site of its own, 1.9 Å from the nearest part of the defect", "neighbours_in_r²SCAN": "5 O at 1.93 to 2.26 Å and 1 N at 1.95 Å", "Bader_charge_in_r²SCAN_e": 1.93, "against": "the line of Ga on the same kind of site in the perfect crystal", "shift_eV": {"r²SCAN": -0.31, "HSE06": -0.33, "PBEsol": -0.29}, "shift_from_the_mean_line_of_all_its_sites_eV": {"r²SCAN": -0.36, "HSE06": -0.37, "PBEsol": -0.36}, "agreement_between_methods": "The three methods agree on the sign. They span 0.04 eV, or 13% of their mean size.", "parts_in_r²SCAN_eV": {"initial_state": -0.18, "screening": -0.13}, "alignment_and_images_included_in_r²SCAN_eV": 0.07, "reference_sites_in_r²SCAN": [{"share": 0.5, "neighbours": "4 O at 1.84 to 1.87 Å", "Bader_charge_e": 1.91, "shift_from_the_mean_eV": 0.04}, {"is_this_atom's": true, "share": 0.5, "neighbours": "6 O at 1.94 to 2.08 Å", "Bader_charge_e": 2.0, "shift_from_the_mean_eV": -0.04}]}], "structure_in_r²SCAN": {"shape": "One N lies on a 4-fold site of O, with 3 Ga at 1.86 to 2.00 Å and 1 Hf at 2.10 Å. One Hf lies on a 6-fold site of Ga, with 5 O at 2.01 to 2.19 Å and 1 N at 2.10 Å. Those two atoms are 2.10 Å apart. The site of O that holds N is of kind 1 of 3, which has 4 Ga at 1.87 to 2.07 Å in the perfect crystal. The site of Ga that holds Hf is of kind 2 of 2, which has 6 O at 1.94 to 2.07 Å in the perfect crystal.", "largest_force_eV_per_Å": 0.03, "triplet_above_the_closed_shell_at_this_structure_and_k_point_eV": 3.56, "nearest_and_most_shifted_atoms": {"columns": "atom, x, y and z (Å from the defect's middle), Bader charge (e), and initial-state shift (eV; Ga 2p, Hf 4f, N 1s and O 1s) from its own site in the perfect crystal, or for one of the defect's own atoms from its reference", "rows": ["N1 -0.067 -0.754 0.725 -1.64 +0.37", "Hf2 0.067 0.755 -0.725 +2.61 -0.76", "Ga3 -1.411 -0.719 2.003 +1.84 -0.39", "Ga4 1.732 -0.753 1.474 +1.93 -0.18", "Ga5 0.045 -2.252 -0.591 +1.95 -0.16", "O6 0.471 -0.779 -1.961 -1.31 +0.09", "O7 -1.947 0.820 -1.064 -1.31 +0.23", "O8 0.412 2.436 -1.905 -1.32 +0.06", "O9 2.048 0.910 -0.026 -1.34 -0.22", "O10 -0.106 2.381 0.731 -1.33 +0.02", "O11 1.988 -2.296 0.009 -1.31 -0.27", "O12 1.474 -2.289 2.613 -1.30 -0.15", "O13 1.473 0.844 2.573 -1.30 -0.06", "O14 -1.867 -2.226 -1.045 -1.30 -0.06", "O15 -2.465 -2.231 1.753 -1.30 -0.15", "O16 -2.444 0.817 1.735 -1.30 -0.09", "O17 -1.044 0.823 -3.884 -1.30 +0.20"]}, "references": {"Hf_Ga(+1)": "One Hf lies on a 6-fold site of Ga, with 6 O at 2.01 to 2.15 Å. The site of Ga that holds Hf is of kind 2 of 2, which has 6 O at 1.94 to 2.07 Å in the perfect crystal.", "N_O(-1)": "One N lies on a 4-fold site of O, with 4 Ga at 1.85 to 1.97 Å. The site of O that holds N is of kind 1 of 3, which has 4 Ga at 1.87 to 2.07 Å in the perfect crystal."}, "primitive_cell_Å": ["0.0000 3.0398 0.0000", "-1.3888 0.0000 5.6410", "6.1283 -1.5199 0.0022"], "supercell_matrix": [[-2, -2, -1], [-4, 1, 0], [1, -1, -2]], "nearest_image_Å": 12.6}, "run_times": ["r²SCAN relaxation in VASP, with core levels and a triplet's single point, 3 runs (170 atoms): 1,278 to 1,825 s each on 16 vCPUs (AMD EPYC, Intel Xeon).", "r²SCAN relaxation of the perfect cell in VASP, with core levels (170 atoms): 1,010 s on 16 vCPUs (AMD EPYC).", "r²SCAN single point in VASP, and its Bader charges in critic2, 4 runs (170 atoms): 513 to 858 s each on 16 vCPUs (AMD EPYC).", "r²SCAN single points without a core hole and with each, in VASP, from a semilocal warm-up, 5 runs (170 atoms): 1,127 to 2,180 s each on 16 vCPUs (AMD EPYC, Intel Xeon).", "HSE06 single point without a core hole, in VASP, from a semilocal warm-up, 4 runs (170 atoms): 2,408 to 3,513 s each on 16 vCPUs (AMD EPYC, Intel Xeon).", "HSE06 single point with a core hole, in VASP, from a semilocal warm-up, 10 runs (170 atoms): 2,048 to 3,455 s each on 16 vCPUs (AMD EPYC, Intel Xeon).", "PBEsol single points without a core hole and with each, in VASP, from a semilocal warm-up, 5 runs (170 atoms): 427 to 2,038 s each on 16 vCPUs (AMD EPYC, Intel Xeon).", "PBEsol single point without a core hole, in VASP, from a semilocal warm-up (170 atoms): 371 s on 16 vCPUs (AMD EPYC)."]}